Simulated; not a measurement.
{"material": "amorphous SiO₂/largely crystalline HfO₂ with an oxide layer of 50% Sc and 50% Te", "family": "dipole layers between amorphous silica and largely crystalline hafnia", "design": {"dopant": "Sc", "codopant": "Te", "share": 50}, "added_cations_1e14_per_cm2": {"Sc": 3.63, "Te": 3.63}, "method": "Learned potentials made this structure. NEP89 quenched the two films, and PET-MAD relaxed them, and then, with every mass set to 25 u, melted the middle of the stack at 5000 K, held it at 3200 K for 4.5 ps, cooled it to 1400 K in 9 ps and then to 100 K, and relaxed it. r²SCAN at 500 eV (PAW, Γ point, dipole correction) then relaxed it for up to 12 steps, towards 0.12 eV/Å. Atoms tagged 0 stayed where the potentials put them, and those tagged 2 moved as one body. The undoped stacks' and crystalline oxides' values were calculated beforehand in the DFT code, with the same PAW files. A threshold shift is the vacuum step of a blank, which is the same stack with a layer of HfO₂, less this stack's.", "check_against_measurements": "This method missed its check: for six elements, differences between mean shifts were 0.32 V off, where 0.25 was allowed and predicting no change gives 0.44. That supports a large change's direction, and not its size. The other quantities are unchecked. Measured with Sc alone, in other stacks: −0.05 V for a whole film of its oxide, with fixed charge taken out (Adachi et al., ECS Transactions 11(4), 157, 2007). No measured shift was compared for Te.", "limits": "There is no silicon channel, gate metal or fixed charge, and the layer was put at the interface by hand. The potentials have no explicit long-range electrostatics. PET-MAD's energies favour large dipoles more than r²SCAN's do, so it probably exaggerates differences between layers. The slab's free faces can set its gap. The melt's height is fixed by an assumed volume for each oxide, which the added thickness mostly repeats.", "note": "This is one small glass. Its step scatters from glass to glass by 0.6 to 1.2 V, depending on the layer, so only the mean of many is a prediction. A state's shares are as the DFT code divides it among the atoms, and another division would give other shares.", "zero_of_the_shifts": "The blank only adds HfO₂ to HfO₂, which should shift nothing, yet its vacuum step lies 0.26 ± 0.05 V from that of the stack with no layer, for an unknown cause. So the zero of these shifts is unsure by about that much, and those from the blank were mostly more negative than the measured ones.", "threshold_shift_of_all_cells_V": {"mean": -0.511, "standard_error": 0.065, "cells": 126, "mean_from_the_stack_with_no_layer": -0.248}, "r2SCAN": {"vacuum_step_hafnia_less_silica_eV": -0.847, "slab_gap_eV": 3.266, "highest_filled_state_shares": {"O": 0.78, "Si": 0.0, "Hf": 0.03, "Te": 0.18, "Sc": 0.01}, "lowest_empty_state_shares": {"O": 0.44, "Si": 0.0, "Hf": 0.06, "Te": 0.49, "Sc": 0.01}, "threshold_shift_V": -0.443, "largest_force_left_eV_per_angstrom": 0.102, "dopants": {"Sc": {"effective_coordination_number": 5.07, "oxygen_bond_angstrom": 2.081, "share_of_its_oxygens_on_Si": 0.35, "share_of_its_oxygens_on_Hf": 0.59}, "Te": {"effective_coordination_number": 3.21, "oxygen_bond_angstrom": 1.925, "share_of_its_oxygens_on_Si": 0.0, "share_of_its_oxygens_on_Hf": 0.75}}, "Si_O_Si_bridges": 44, "oxygens_on_one_Si": 8, "O_O_bonds": 0}, "structure_from_the_learned_potentials": {"cell_angstrom": [10.5, 10.5, 29.0], "elements": "O O O Si O Si Si Si Si O O O Si O O Si O O Si O Si O O Si O Si O Si O Si O O O O O Si O O Si O Si O O O O O O Si O O O O O O O Si O Si Si Si Si O Si O O O O O Si O O O O Hf O Hf Hf O O O O O O O O O Hf Hf O O O Hf O Hf O O O O Hf O Hf O O O Hf O Hf Hf O O O O Hf Hf Hf O Hf Hf O Hf O O O Hf Hf Hf O O O Hf O Hf O O O O O O O O Hf O O O O O Te O O O O Te O O Sc O O Te Te O O Sc O Sc O Sc", "tags": "1010011110010111110000110000100011111101010100100001000111101011010101002212212212222111212111222221221121112122122111121111221212211121211112221111111111111111111111", "positions_angstrom": [[2.651, 5.147, 10.232], [8.64, 5.703, 7.403], [2.149, 9.793, 9.039], [5.654, 4.928, 6.593], [6.681, 10.021, 8.702], [5.893, 0.912, 8.96], [1.758, 6.979, 14.017], [2.692, 6.39, 11.269], [1.544, 4.785, 9.076], [6.353, 4.644, 8.039], [8.553, 8.902, 7.284], [1.007, 2.949, 12.033], [1.719, 0.686, 8.384], [7.753, 0.688, 11.911], [7.356, 5.998, 11.523], [9.201, 0.423, 11.168], [4.533, 0.666, 9.832], [9.569, 1.913, 10.655], [2.967, 1.622, 5.814], [2.766, 3.223, 5.504], [8.082, 9.222, 8.782], [2.188, 3.916, 7.872], [7.931, 7.8, 9.589], [0.508, 2.613, 10.537], [8.873, 7.211, 5.255], [7.969, 4.474, 8.249], [9.904, 9.843, 5.243], [2.728, 4.519, 6.457], [9.497, 4.702, 12.341], [0.227, 0.651, 5.784], [0.451, 7.987, 6.625], [4.494, 1.259, 5.321], [7.254, 3.398, 11.996], [9.081, 10.053, 9.797], [8.333, 4.437, 9.803], [2.836, 8.368, 9.204], [1.441, 1.667, 9.62], [6.378, 8.354, 11.559], [8.563, 2.838, 5.862], [2.763, 1.09, 11.921], [8.208, 5.837, 5.832], [6.758, 1.935, 9.871], [2.876, 1.287, 7.409], [8.311, 9.858, 18.727], [8.455, 3.114, 7.475], [5.592, 3.574, 5.727], [7.893, 2.789, 17.592], [9.53, 8.482, 6.071], [0.432, 0.506, 7.4], [6.58, 5.996, 5.784], [1.726, 0.815, 5.122], [2.05, 7.64, 10.451], [4.114, 5.325, 6.718], [0.811, 6.047, 8.411], [7.326, 1.817, 5.446], [7.726, 7.531, 11.192], [4.284, 9.593, 12.0], [4.176, 0.63, 11.441], [4.826, 8.277, 11.232], [1.43, 6.865, 7.159], [6.797, 1.955, 11.483], [1.761, 5.754, 6.008], [8.18, 4.617, 11.414], [0.352, 3.986, 9.748], [8.563, 4.352, 5.176], [1.95, 5.99, 12.681], [5.712, 1.647, 7.56], [4.399, 8.378, 9.658], [5.797, 2.002, 5.989], [8.881, 8.046, 12.164], [2.737, 7.598, 7.789], [9.898, 2.016, 5.48], [8.177, 2.954, 22.064], [9.651, 9.953, 23.449], [9.858, 0.381, 16.009], [9.653, 2.953, 23.449], [1.814, 8.202, 22.346], [8.192, 6.38, 17.672], [0.447, 4.701, 23.816], [2.927, 6.452, 22.061], [2.2, 0.394, 14.825], [5.648, 6.454, 21.867], [8.506, 1.204, 23.877], [3.255, 4.703, 23.875], [8.175, 6.456, 22.065], [9.774, 7.804, 15.711], [2.514, 9.763, 18.954], [2.658, 6.362, 16.814], [0.446, 8.203, 23.819], [0.387, 9.613, 18.296], [5.647, 9.953, 21.868], [6.264, 10.107, 19.503], [1.525, 0.884, 20.028], [0.328, 4.111, 13.715], [0.4, 2.952, 21.861], [5.695, 1.202, 23.824], [2.929, 2.953, 22.061], [8.506, 8.205, 23.878], [4.401, 2.952, 23.451], [2.944, 0.34, 17.242], [7.064, 1.204, 22.353], [3.254, 1.204, 23.874], [10.292, 2.272, 14.263], [5.206, 9.676, 15.401], [7.066, 4.704, 22.351], [9.599, 7.534, 19.834], [0.71, 2.919, 19.444], [9.707, 6.012, 16.455], [0.398, 9.952, 21.862], [7.136, 4.767, 20.214], [0.398, 6.453, 21.862], [8.507, 4.706, 23.876], [7.888, 6.564, 19.607], [7.062, 8.204, 22.354], [1.816, 4.701, 22.346], [7.283, 1.358, 15.419], [0.769, 6.49, 19.774], [9.31, 2.266, 16.086], [2.223, 3.125, 14.348], [4.398, 9.952, 23.452], [1.673, 4.696, 20.234], [2.858, 8.27, 17.391], [4.176, 2.17, 15.699], [6.026, 2.275, 16.908], [1.815, 1.203, 22.345], [9.651, 6.453, 23.448], [1.808, 8.134, 20.161], [5.696, 4.702, 23.821], [9.653, 4.328, 19.531], [4.399, 6.452, 23.451], [5.65, 2.952, 21.867], [8.023, 3.036, 19.589], [6.977, 1.335, 20.261], [4.329, 9.722, 19.51], [3.253, 8.203, 23.873], [5.394, 3.48, 18.389], [0.446, 1.204, 23.817], [9.559, 1.657, 19.843], [9.456, 4.35, 15.372], [5.942, 0.55, 17.785], [9.943, 10.196, 19.89], [2.926, 9.953, 22.062], [8.175, 9.954, 22.065], [5.694, 8.203, 23.826], [10.224, 10.485, 12.361], [0.826, 6.109, 17.714], [3.957, 4.157, 19.423], [1.019, 5.85, 14.977], [3.618, 5.768, 18.458], [5.34, 1.594, 12.122], [7.937, 9.242, 14.891], [2.264, 1.834, 16.157], [1.036, 8.315, 13.602], [6.868, 8.159, 20.159], [9.664, 8.873, 13.706], [4.167, 6.877, 11.765], [3.035, 7.416, 14.943], [6.583, 10.4, 14.355], [4.347, 3.834, 14.517], [6.036, 3.758, 15.348], [3.618, 4.893, 15.873], [9.27, 9.368, 16.971], [0.158, 2.677, 17.512], [1.286, 1.208, 13.153], [2.68, 3.052, 18.536], [3.31, 9.373, 15.741]]}, "structure_after_r2SCAN": {"cell_angstrom": [10.5, 10.5, 29.0], "elements": "O O O Si O Si Si Si Si O O O Si O O Si O O Si O Si O O Si O Si O Si O Si O O O O O Si O O Si O Si O O O O O O Si O O O O O O O Si O Si Si Si Si O Si O O O O O Si O O O O Hf O Hf Hf O O O O O O O O O Hf Hf O O O Hf O Hf O O O O Hf O Hf O O O Hf O Hf Hf O O O O Hf Hf Hf O Hf Hf O Hf O O O Hf Hf Hf O O O Hf O Hf O O O O O O O O Hf O O O O O Te O O O O Te O O Sc O O Te Te O O Sc O Sc O Sc", "tags": "1010011110010111110000110000100011111101010100100001000111101011010101002212212212222111212111222221221121112122122111121111221212211121211112221111111111111111111111", "positions_angstrom": [[2.618, 5.12, 10.206], [8.64, 5.703, 7.403], [2.163, 9.804, 9.042], [5.654, 4.928, 6.593], [6.681, 10.021, 8.702], [5.901, 0.912, 8.958], [1.636, 6.788, 13.955], [2.631, 6.377, 11.217], [1.512, 4.766, 9.059], [6.353, 4.644, 8.039], [8.553, 8.902, 7.284], [0.918, 2.926, 11.947], [1.719, 0.686, 8.384], [7.792, 0.636, 11.916], [7.3, 6.004, 11.531], [9.218, 0.373, 11.135], [4.536, 0.649, 9.81], [9.509, 1.875, 10.588], [2.967, 1.622, 5.814], [2.766, 3.223, 5.504], [8.082, 9.222, 8.782], [2.188, 3.916, 7.872], [7.901, 7.819, 9.625], [0.425, 2.604, 10.459], [8.873, 7.211, 5.255], [7.969, 4.474, 8.249], [9.904, 9.843, 5.243], [2.728, 4.519, 6.457], [9.432, 4.7, 12.309], [0.227, 0.651, 5.784], [0.451, 7.987, 6.625], [4.494, 1.259, 5.321], [7.22, 3.369, 12.0], [9.115, 10.03, 9.751], [8.288, 4.432, 9.806], [2.832, 8.372, 9.191], [1.414, 1.664, 9.606], [6.306, 8.339, 11.58], [8.563, 2.838, 5.862], [2.825, 1.205, 11.885], [8.208, 5.837, 5.832], [6.758, 1.914, 9.89], [2.876, 1.287, 7.409], [7.955, 9.417, 18.52], [8.455, 3.114, 7.475], [5.592, 3.574, 5.727], [7.67, 2.363, 17.376], [9.53, 8.482, 6.071], [0.432, 0.506, 7.4], [6.58, 5.996, 5.784], [1.726, 0.815, 5.122], [2.02, 7.647, 10.415], [4.114, 5.325, 6.718], [0.811, 6.047, 8.411], [7.326, 1.817, 5.446], [7.686, 7.545, 11.229], [4.158, 9.555, 11.936], [4.183, 0.615, 11.41], [4.765, 8.24, 11.211], [1.43, 6.865, 7.159], [6.827, 1.898, 11.502], [1.761, 5.754, 6.008], [8.107, 4.614, 11.41], [0.282, 3.972, 9.664], [8.563, 4.352, 5.176], [1.777, 5.981, 12.544], [5.712, 1.647, 7.56], [4.396, 8.337, 9.628], [5.797, 2.002, 5.989], [8.803, 8.094, 12.229], [2.737, 7.598, 7.789], [9.898, 2.016, 5.48], [7.835, 2.501, 21.83], [9.309, 9.5, 23.215], [9.534, -0.102, 15.518], [9.311, 2.5, 23.215], [1.472, 7.75, 22.112], [7.883, 6.032, 17.458], [0.105, 4.248, 23.582], [2.585, 6.0, 21.827], [1.915, 0.242, 14.714], [5.306, 6.002, 21.633], [8.164, 0.751, 23.643], [2.913, 4.25, 23.641], [7.833, 6.003, 21.831], [9.557, 7.515, 15.562], [2.188, 9.356, 18.738], [2.403, 6.006, 16.649], [0.104, 7.75, 23.586], [0.023, 9.255, 18.045], [5.305, 9.5, 21.634], [5.927, 9.687, 19.261], [1.236, 0.455, 19.834], [0.161, 3.903, 13.66], [0.058, 2.499, 21.627], [5.353, 0.75, 23.59], [2.587, 2.5, 21.827], [8.164, 7.752, 23.644], [4.059, 2.499, 23.217], [2.642, 0.002, 17.071], [6.722, 0.751, 22.119], [2.912, 0.751, 23.64], [10.071, 2.039, 14.047], [4.802, 9.412, 15.156], [6.724, 4.251, 22.117], [9.282, 7.101, 19.616], [0.419, 2.438, 19.243], [9.428, 5.721, 16.295], [0.056, 9.499, 21.628], [6.852, 4.321, 19.976], [0.056, 6.0, 21.628], [8.165, 4.253, 23.642], [7.558, 6.147, 19.395], [6.72, 7.751, 22.12], [1.474, 4.248, 22.112], [7.007, 0.99, 15.184], [0.462, 6.049, 19.564], [9.063, 1.843, 15.804], [1.998, 2.924, 14.245], [4.056, 9.5, 23.218], [1.355, 4.252, 20.015], [2.436, 7.936, 17.146], [4.0, 1.841, 15.462], [5.802, 1.908, 16.697], [1.473, 0.75, 22.111], [9.309, 6.0, 23.215], [1.458, 7.719, 19.926], [5.354, 4.249, 23.587], [9.38, 3.841, 19.267], [4.057, 5.999, 23.217], [5.308, 2.499, 21.633], [7.747, 2.578, 19.385], [6.642, 0.899, 20.034], [4.014, 9.218, 19.22], [2.911, 7.75, 23.639], [5.065, 3.102, 18.153], [0.104, 0.751, 23.583], [9.253, 1.18, 19.647], [9.283, 4.014, 15.302], [5.649, 0.185, 17.566], [9.595, 9.717, 19.678], [2.584, 9.5, 21.828], [7.833, 9.501, 21.831], [5.352, 7.75, 23.592], [10.286, 10.392, 12.249], [0.543, 5.693, 17.523], [3.679, 3.766, 19.249], [0.852, 5.639, 14.859], [3.28, 5.394, 18.337], [5.389, 1.477, 12.143], [7.559, 8.794, 14.895], [2.115, 1.593, 16.091], [1.034, 8.257, 13.852], [6.53, 7.717, 19.927], [9.603, 8.904, 13.828], [4.099, 6.844, 11.744], [2.992, 7.009, 14.819], [6.302, 9.961, 14.2], [4.181, 3.568, 14.398], [5.868, 3.477, 15.195], [3.44, 4.51, 15.82], [8.882, 9.008, 16.756], [-0.087, 2.041, 17.276], [1.265, 1.154, 13.022], [2.417, 2.614, 18.42], [2.88, 9.051, 15.472]]}, "run_times": ["melt and quench of 2 cells with the learned potential PET-MAD, 64 runs (166 atoms): 2,055 to 4,814 s each on 4 vCPUs (AMD EPYC, Intel Xeon).", "r²SCAN relaxation, 128 runs (166 atoms): 116 to 928 s each on 16 vCPUs (AMD EPYC, Intel Xeon).", "HSE06 single point, 4 runs (166 atoms): 445 to 542 s each on 16 vCPUs (AMD EPYC)."]}